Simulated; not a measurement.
{"step": "Al(CH3CH(CH2)CH3)(iPr-amd)* → Al(iPr-amd)* + CH3CH(CH2)CH3*", "abbreviations": {"CH3CH(CH2)CH3": "isobutyl, C4H9", "iPr-amd": "N,N'-diisopropylacetamidinate, C8H17N2"}, "face": "NiAl(100)", "about": "Part of a network of reactions for the thermal atomic layer deposition of NiAl on itself. The slab was cut from the crystal at rev-vdW-DF2's lattice (a = 2.881 Å), and is 8.6 Å thick, with its lowest 57% of atoms held and Al outermost. In rev-vdW-DF2 its surface energy is 26% above that of the lowest face that was tried, (110), at chemical potentials midway between those of the film's equilibria with its two neighbouring solids. In rev-vdW-DF2's tests of this slab with Cl, CO and an adatom, a finer k-mesh than the energies' moved an energy of adsorption by up to 0.02 eV (1.4%), a wider cell (where the site was the same) by 0.007 eV (0.4%), and more held layers by 0.03 eV (1.9%), where the percentages are of those energies' mean size.", "method": "Plane-wave PAW DFT in our DFT code. rev-vdW-DF2 made the structures and vibrations, from starts that learned potentials proposed, and r²SCAN+rVV10, optB88-vdW and RPBE are single points on those structures. optB88-vdW is close kin to rev-vdW-DF2, so their agreement shows little, and RPBE has no dispersion, so it binds large fragments too weakly. A star marks what is adsorbed. Each fragment is alone in its cell on a clean face, where a film that grows is crowded and rough. Energies are electronic, with no zero-point energy unless they say so. The slab is Al72Ni54, with its lowest 72 atoms held, in a cell of 1.49 nm² by 30 Å, with a dipole correction. Its k-mesh is 2×2 shifted for structures and 3×3 shifted for energies, which are extrapolated from a Gaussian smearing of 0.2 eV. Each energy had a search for lower electronic states. rev-vdW-DF2's also tested for a magnet, and the other methods have spin only where it found one. Wavenumbers are with the slab held still, so by the reduced mass the stretch of a bond to one of its atoms is too low, by up to about half where that atom is much the lighter. Reactants and products are each at their lowest found, and apart, from runs that aren't among those timed here. Atoms count as bonded within 1.22 times the sum of their covalent radii plus 0.1 Å, and hollows of different stacking aren't told apart.", "search": "The learned potential PET-MAD began 18 scans and 40 guesses with the bonds half made, and refined the lowest, which it also tried at 24 other places. Another learned potential climbed from 32 copies of the lowest tops. DFT tried 2 of the lowest paths, and a lower one may exist. Moves between sites and conformers are taken to be faster than the step. One calculator jumped between all these structures, which is the likely cause of any warning on its trajectory's energy.", "known_errors": ["Against 15 barriers of small molecules on Ru, Rh, Ir and NiAl, derived from measurements (three are those of functionals that match molecular beams, one of them RPBE), the mean absolute error was 0.41 eV (46% of the mean size) in rev-vdW-DF2, 0.50 (55%) in r²SCAN+rVV10, 0.35 (39%) in optB88-vdW and 0.16 (18%) in RPBE. On average rev-vdW-DF2 put the 7 from the gas 0.56 eV (77%) too low, the 5 splittings on the surface 0.29 eV (31%) too low and the 3 recombinations 0.28 eV (22%) too high. In rev-vdW-DF2, 29 differences between them of over 0.2 eV (0.87 on average) were 58% off, and 86% had the right sign. So rev-vdW-DF2 missed our pass mark (0.2 eV and 25%, with differences under 50% off and 85% right in sign). RPBE met it. Trends between faces are barely tested. No measured case had a halogen, a precursor or a large ligand, or was on Mo or a silicide.", "In all 26 whole reactions that were checked against tabulated enthalpies (of metal halides, carbonyls and RuO₄), all four methods put the way from the gaseous precursor to the film too far uphill, by a mean 1.6 to 1.9 eV a molecule (47% to 57% of the mean size). Their spread doesn't show this error, and how it's shared among the steps is unknown.", "A random 162 steps were searched again on PET-MAD alone, about three times as hard and from another seed. In rev-vdW-DF2 its top was over 0.1 eV lower (about 14% of a typical barrier) in 24, and that much higher in 11. Only 10 of the lower ones were converged saddles that lead to the products, and those were at most 0.5 eV lower.", "As a test of the program alone, VASP made r²SCAN+rVV10 single points on the same structures for 1099 steps of smaller fragments without spin. Its barriers differed from our DFT code's by a mean 0.004 eV (0.6% of their mean size), and by at most 0.03."], "outcome": "The top is a saddle that was converged on DFT's forces, with a negative curvature along its mode. DFT relaxations from its two sides gave the structures before and after it. Those could stop at 0.05 eV/Å, so either may be a shelf and no true minimum.", "top_above_the_reactants_eV": {"r²SCAN+rVV10": 1.59, "optB88-vdW": 1.51, "RPBE": 1.5}, "reaction_energy_eV": {"rev-vdW-DF2": -0.09, "r²SCAN+rVV10": -0.07, "optB88-vdW": 0.0, "RPBE": 0.02, "range": "0.11 eV, of values near zero (0.09 eV without RPBE)", "signs": "too near zero to tell"}, "rates": {"about": "By transition-state theory, at kT/h over the highest in free energy of the top and the two sides, with no tunnelling, diffusion or count of equivalent paths. Where two fragments meet, a constant is per site, and is to be multiplied by both coverages. The adsorbate's atoms vibrate harmonically on a rigid slab, with imaginary modes and those under 50 cm⁻¹ raised to that, which understates the entropy of what is loosely bound.", "°C": [200, 300, 400], "forward": {"rev-vdW-DF2_zero_point_change_to_the_top_eV": -0.07, "rev-vdW-DF2_prefactor_over_the_top_at_300_°C_per_s": "9.0e+12", "log10_rate_constant_per_s": {"rev-vdW-DF2": [-1.7, 0.9, 2.7], "r²SCAN+rVV10": [-3.3, -0.4, 1.6], "optB88-vdW": [-2.4, 0.3, 2.2], "RPBE": [-2.4, 0.3, 2.3], "range": [1.6, 1.3, 1.1], "range_without_RPBE": [1.6, 1.3, 1.1]}}, "backward": {"rev-vdW-DF2_zero_point_change_to_the_top_eV": 0.0, "rev-vdW-DF2_prefactor_over_the_top_at_300_°C_per_s": "3.4e+12", "log10_rate_constant_per_s": {"rev-vdW-DF2": [-3.8, -0.9, 1.1], "r²SCAN+rVV10": [-5.2, -2.1, 0.1], "optB88-vdW": [-3.5, -0.7, 1.3], "RPBE": [-3.3, -0.5, 1.4], "range": [1.9, 1.6, 1.3], "range_without_RPBE": [1.7, 1.4, 1.2]}}}, "in_rev-vdW-DF2": {"apart": {"Al(CH3CH(CH2)CH3)(iPr-amd)*": "Al to 3 Al; C to 1 Al; N to 1 Al (×2)", "Al(iPr-amd)*": "Al to 4 Al; C to 1 Al; N to 1 Al; N to 2 Al", "CH3CH(CH2)CH3*": "C to 1 Al"}, "along_the_path": {"before": {"eV_against_the_top_on_the_structures_mesh": -1.14, "parting_Al1–C2_Å": 2.0, "bonded": "Al to 3 Al; C to 1 Al; N to 1 Al (×2)"}, "top": {"eV_against_the_top_on_the_structures_mesh": 0.0, "parting_Al1–C2_Å": 2.43, "bonded": "Al to 3 Al; C to 1 Al (×2); N to 1 Al (×2)"}, "after": {"eV_against_the_top_on_the_structures_mesh": -0.9, "parting_Al1–C2_Å": 3.49, "bonded": "Al to 3 Al; C to 1 Al (×2); N to 1 Al (×2)"}}, "at_the_top": {"bonds_to_the_slab_Å": {"Al1–Al(s)": [2.42, 2.96, 3.1], "C2–Al(s)": [2.48], "C19–Al(s)": [2.09], "N20–Al(s)": [2.06], "N31–Al(s)": [2.07]}, "own_bonds_Å": {"Al1–C2": 2.43, "C2–C5": 1.52, "C5–C7": 1.53, "C5–C11": 1.53, "Al1–C19": 2.52, "C15–C19": 1.52, "Al1–N20": 1.95, "C19–N20": 1.56, "N20–C21": 1.5, "C21–C23": 1.52, "C21–C27": 1.54, "Al1–N31": 2.0, "C19–N31": 1.55, "N31–C32": 1.5, "C32–C34": 1.53, "C32–C38": 1.53}, "bader_charge_e": "not given, as its basins were doubtful", "work_function_eV": {"clean": 4.24, "with_it": 3.21}, "largest_move_of_a_slab_atom_Å": 0.27, "wavenumbers_cm-1": "506i 41 59 65 76 86 92 98 114 124 139 140 159 177 198 205 217 229 237 242 246 251 268 287 292 304 322 332 348 380 392 406 415 423 425 469 509 544 559 576 685 700 721 753 802 828 841 892 893 896 909 918 931 936 943 948 963 1022 1032 1062 1081 1089 1100 1113 1124 1149 1151 1156 1165 1276 1292 1293 1294 1295 1315 1318 1339 1343 1344 1355 1361 1363 1366 1408 1412 1419 1421 1426 1426 1431 1436 1439 1440 1442 1445 1447 1452 2842 2877 2906 2910 2912 2915 2919 2920 2924 2926 2942 2945 2965 2974 2978 2979 2982 2984 2992 2994 2995 2996 2998 3007 3026 3073", "structure_Å": "Al1 0.00 0.00 2.03; C2 2.01 1.30 2.44; H3 1.25 1.94 1.98; H4 2.35 0.36 1.98; C5 2.75 1.78 3.68; H6 2.15 1.53 4.58; C7 2.95 3.30 3.68; H8 3.41 3.63 4.63; H9 3.62 3.61 2.86; H10 2.00 3.84 3.56; C11 4.09 1.05 3.81; H12 3.96 -0.04 3.81; H13 4.75 1.31 2.96; H14 4.61 1.33 4.74; C15 -3.67 -0.18 2.94; H16 -4.27 -1.08 2.76; H17 -4.34 0.67 2.73; H18 -3.41 -0.15 4.01; C19 -2.51 -0.15 1.94; N20 -1.60 1.12 2.04; C21 -1.83 1.99 3.25; H22 -2.92 2.10 3.38; C23 -1.25 3.39 3.08; H24 -1.42 3.97 4.00; H25 -0.17 3.37 2.89; H26 -1.73 3.93 2.25; C27 -1.23 1.37 4.52; H28 -1.53 1.95 5.41; H29 -1.55 0.33 4.69; H30 -0.13 1.39 4.48; N31 -1.51 -1.32 2.07; C32 -1.57 -2.19 3.29; H33 -1.93 -1.57 4.12; C34 -2.52 -3.39 3.18; H35 -3.52 -3.10 2.84; H36 -2.12 -4.13 2.47; H37 -2.62 -3.89 4.16; C38 -0.16 -2.68 3.64; H39 0.27 -3.27 2.82; H40 -0.18 -3.31 4.54; H41 0.52 -1.83 3.84; Al(s) -1.36 1.80 0.11; Al(s) 0.76 -0.22 -0.26; Al(s) -1.31 -2.10 0.16; Al(s) 2.69 1.82 0.12; Al(s) -3.36 -0.18 0.04"}}, "notes": ["Whatever has over nine atoms other than H is in a wider cell than the rest. Each energy is taken against its own cell's clean slab."], "run_times": ["a search for a fragment's poses with the learned potential PET-MAD (167 atoms): 2,370 s on 16 vCPUs (Intel Xeon).", "a search for a step's saddles with the learned potential PET-MAD (167 atoms): 2,996 s on 16 vCPUs (AMD EPYC).", "rev-vdW-DF2 search for a saddle and its ends in our DFT code, with the learned potential PET-MAD choosing the steps, 2 runs (167 atoms): 2,019 to 2,124 s each on 16 vCPUs (AMD EPYC).", "rev-vdW-DF2 relaxation of a slab in our DFT code (126 atoms): 69 s on 16 vCPUs (Intel Xeon).", "rev-vdW-DF2 single point on a slab in our DFT code, with a search for lower electronic states, 3 runs (126 to 167 atoms): 56 to 1,028 s each on 16 vCPUs (Intel Xeon).", "r²SCAN+rVV10 single point on a slab in our DFT code, with a search for lower electronic states, 2 runs (126 to 167 atoms): 300 to 351 s each on 16 vCPUs (AMD EPYC).", "optB88-vdW single point on a slab in our DFT code, with a search for lower electronic states, 2 runs (126 to 167 atoms): 112 to 435 s each on 16 vCPUs (Intel Xeon).", "RPBE single point on a slab in our DFT code, with a search for lower electronic states, 2 runs (126 to 167 atoms): 76 to 95 s each on 16 vCPUs (AMD EPYC).", "searches for saddles and their ends with a learned potential, and not DFT (167 atoms): 28 s on one shared H100.", "rev-vdW-DF2 force constants of an adsorbate by finite differences in our DFT code, 7 runs (167 atoms): 913 to 2,241 s each on 16 vCPUs (AMD EPYC, Intel Xeon)."]}